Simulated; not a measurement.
{"formula": "Ca2Ir4PtB4", "space_group": "Fmmm", "property": "plasma frequency and Fermi velocity", "method": {"name": "r²SCAN", "program": "The DFT code and BoltzTraP2 26.3.1", "known_error": "In our tests on 28 metals, its plasma frequencies missed the measured ones by 13% in the median and were mostly too high, most of all in the magnets Fe and FeSn, at 1.7 and 2.6 times the measured."}, "notes": ["BoltzTraP2 interpolated the bands from 636 irreducible k-points. The sums over the Fermi surface are at 300 K, without spin–orbit coupling. The plasma frequency is Drude's, unscreened. All electrons are taken to have one mean free path λ, which isn't calculated. Correlations that make electrons heavier are left out."], "structure": {"cell": {"a": 5.543, "b": 9.795, "c": 11.314}, "sites": [["Ca", "8i", 0, 0, 0.3588], ["Ir", "8e", 0.25, 0.25, 0], ["Ir", "8f", 0.25, 0.25, 0.25], ["Pt", "4a", 0, 0, 0], ["B", "16m", 0, 0.1628, 0.1314]], "relaxed_in": "r²SCAN", "starting_structure": "a calculated one, made by putting other elements into a structure from the Materials Project or the Crystallography Open Database and relaxing it with the learned potential PET-OMat"}, "values": {"plasma_frequency_eV": 2.21, "rms_fermi_velocity_1e5_m_per_s": 5.55, "resistivity_times_mean_free_path_1e-16_ohm_m2": 59.6, "lowest_plasma_frequency_eV": 1.59, "highest_plasma_frequency_eV": 2.66, "resistivity_times_mean_free_path_along_best_axis_1e-16_ohm_m2": 45.5, "resistivity_times_mean_free_path_along_worst_axis_1e-16_ohm_m2": 98.9}, "ground_state": {"method": "r²SCAN", "program": "dft", "energy_above_hull_meV_per_atom": 9, "magnetic_order": "none"}, "notes_on_the_results": {"notes": ["The plasma frequency is 2.66 eV along b, 2.23 along a and 1.59 along c, with a root mean square of 2.21. On their own k-mesh, these sums have 0.084 states per eV and atom at the Fermi level.", "The resistivity times λ is 45.5 × 10⁻¹⁶ Ω m² along b, 54.8 along a and 98.9 along c, with a harmonic mean of 59.6."]}, "run_times": {"this_property": ["r²SCAN single point with band energies, 5 runs (11 atoms, 7×7×7 k-mesh): from 8 s (bands at 99 k-points) to 16 s (bands at 320 k-points) on 16 vCPUs (AMD EPYC), summing to 61 s.", "BoltzTraP2, band interpolation and Boltzmann transport, 3 runs (11 atoms, 4 bands): from 4 s (99 irreducible k-points) to 5 s (636 irreducible k-points) on 4 vCPUs (AMD EPYC), summing to 14 s.", "Together these used 17 vCPU-minutes."]}}